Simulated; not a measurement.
{"formula": "Ca2InGaO5", "space_group": "Cmc2_1", "property": "elastic stiffness", "method": {"name": "r²SCAN, from the stresses under strains of about 1% with the atoms relaxed, at 0 K", "program": "dft", "known_error": "In our tests of r²SCAN on semiconductors and insulators without moments, the bulk modulus was typically 6% from the measured one (167 crystals), and the shear modulus 4%, mostly too high (57)."}, "notes": ["The constants are the independent ones, in Voigt's notation, with x along a and y in the plane of a and b.", "The first three moduli are a polycrystal's, as Hill's means of Reuss's and Voigt's bounds, and they give the sound speeds and the Debye temperature. The hydrostatic bulk modulus is a single crystal's, in the limit of zero pressure. The minimum conductivity is Cahill's estimate of what vibrations alone would carry in the same solid fully disordered, at high temperature, and isn't the crystal's.", "An elastically stable crystal can still have unstable vibrations.", "The remaining notes are on the crystal's structure and ground state.", "The gap in r²SCAN is typically 20 to 30% too narrow, by our tests."], "structure": {"cell": {"a": 3.217, "b": 13.445, "c": 10.706}, "sites": [["Ca", "4a", 0, 0.1251, 0], ["Ca", "4a", 0, 0.1277, 0.4817], ["In", "4a", 0, 0.2356, 0.7271], ["Ga", "4a", 0, 0.4961, 0.2514], ["O", "4a", 0, 0.067, 0.7052], ["O", "4a", 0, 0.2738, 0.3634], ["O", "4a", 0, 0.284, 0.0894], ["O", "4a", 0, 0.3869, 0.664], ["O", "4a", 0, 0.4917, 0.9232]], "relaxed_in": "r²SCAN", "starting_structure": "a calculated one from the Alexandria database"}, "values": {"bulk_modulus_GPa": 126, "shear_modulus_GPa": 63.5, "young_modulus_GPa": 163, "poisson_ratio": 0.28, "elastically_stable": true, "elastic_constants_GPa": {"C11": 278, "C12": 87.4, "C13": 62.2, "C22": 227, "C23": 98.9, "C33": 161, "C44": 65.5, "C55": 57.0, "C66": 65.2}, "density_g_per_cm3": 4.94, "hydrostatic_bulk_modulus_GPa": 123, "bulk_modulus_bounds_GPa": [123, 129], "shear_modulus_bounds_GPa": [61.6, 65.4], "universal_anisotropy_index": 0.36, "bulk_over_shear_modulus": 1.98, "young_moduli_along_x_y_z_GPa": [240, 156, 115], "linear_compressibilities_along_x_y_z_per_TPa": [2.08, 1.7, 4.37], "longitudinal_sound_speed_km_per_s": 6.52, "transverse_sound_speed_km_per_s": 3.58, "mean_sound_speed_km_per_s": 3.99, "debye_temperature_K": 507, "minimum_lattice_thermal_conductivity_W_per_m_K": 1.4}, "ground_state": {"method": "r²SCAN", "program": "dft", "energy_above_hull_meV_per_atom": 13, "magnetic_order": "none"}, "run_times": {"this_property": ["r²SCAN relaxation in a fixed cell for the elastic constants, 7 runs (18 atoms, 96 k-points): from 10 s (1 step) to 41 s (5 steps) on 16 vCPUs (AMD EPYC), summing to 2.8 min."]}}